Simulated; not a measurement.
{"step": "Ir(EtCp)* → Ir* + (EtCp)*", "abbreviations": {"EtCp": "ethylcyclopentadienyl, C7H9"}, "face": "Ir(100)", "about": "Part of a network of reactions for the thermal atomic layer deposition of Ir on itself. The slab was cut from the crystal at rev-vdW-DF2's lattice (a = 3.859 Å), and is 7.7 Å thick, with its lowest 60% of atoms held. In rev-vdW-DF2 its surface energy is 22% above that of the lowest face that was tried, (111). In rev-vdW-DF2's tests of this slab with Cl, CO and an adatom, a finer k-mesh than the energies' moved an energy of adsorption by up to 0.009 eV (0.5%), a wider cell (where the site was the same) by 0.02 eV (0.9%), and more held layers by 0.06 eV (3.3%), where the percentages are of those energies' mean size. This face is as it was cut. A real clean Ir(100) takes on a denser, nearly hexagonal top layer, which many adsorbates undo, and which wasn't calculated.", "method": "Plane-wave PAW DFT in our DFT code. rev-vdW-DF2 made the structures and vibrations, from starts that learned potentials proposed, and r²SCAN+rVV10, optB88-vdW and RPBE are single points on those structures. optB88-vdW is close kin to rev-vdW-DF2, so their agreement shows little, and RPBE has no dispersion, so it binds large fragments too weakly. A star marks what is adsorbed. Each fragment is alone in its cell on a clean face, where a film that grows is crowded and rough. Energies are electronic, with no zero-point energy unless they say so. The slab is Ir80, with its lowest 48 atoms held, in a cell of 1.19 nm² by 27.5 Å, with a dipole correction. Its k-mesh is 2×2 shifted for structures and 3×3 shifted for energies, which are extrapolated from a Gaussian smearing of 0.2 eV. Each energy had a search for lower electronic states. rev-vdW-DF2's also tested for a magnet, and the other methods have spin only where it found one. Wavenumbers are with the slab held still, so by the reduced mass the stretch of a bond to one of its atoms is too low, by up to about half where that atom is much the lighter. Reactants and products are each at their lowest found, and apart, from runs that aren't among those timed here. Atoms count as bonded within 1.22 times the sum of their covalent radii plus 0.1 Å, and hollows of different stacking aren't told apart.", "search": "The learned potential PET-MAD began 64 scans, and refined the lowest. Another learned potential climbed from 32 copies of the lowest tops. DFT tried 1 of the lowest paths, and a lower one may exist. Moves between sites and conformers are taken to be faster than the step. One calculator jumped between all these structures, which is the likely cause of any warning on its trajectory's energy.", "known_errors": ["Against 15 barriers of small molecules on Ru, Rh, Ir and NiAl, derived from measurements (three are those of functionals that match molecular beams, one of them RPBE), the mean absolute error was 0.41 eV (46% of the mean size) in rev-vdW-DF2, 0.50 (55%) in r²SCAN+rVV10, 0.35 (39%) in optB88-vdW and 0.16 (18%) in RPBE. On average rev-vdW-DF2 put the 7 from the gas 0.56 eV (77%) too low, the 5 splittings on the surface 0.29 eV (31%) too low and the 3 recombinations 0.28 eV (22%) too high. In rev-vdW-DF2, 29 differences between them of over 0.2 eV (0.87 on average) were 58% off, and 86% had the right sign. So rev-vdW-DF2 missed our pass mark (0.2 eV and 25%, with differences under 50% off and 85% right in sign). RPBE met it. Trends between faces are barely tested. No measured case had a halogen, a precursor or a large ligand, or was on Mo or a silicide.", "In all 26 whole reactions that were checked against tabulated enthalpies (of metal halides, carbonyls and RuO₄), all four methods put the way from the gaseous precursor to the film too far uphill, by a mean 1.6 to 1.9 eV a molecule (47% to 57% of the mean size). Their spread doesn't show this error, and how it's shared among the steps is unknown.", "A random 162 steps were searched again on PET-MAD alone, about three times as hard and from another seed. In rev-vdW-DF2 its top was over 0.1 eV lower (about 14% of a typical barrier) in 24, and that much higher in 11. Only 10 of the lower ones were converged saddles that lead to the products, and those were at most 0.5 eV lower.", "As a test of the program alone, VASP made r²SCAN+rVV10 single points on the same structures for 1099 steps of smaller fragments without spin. Its barriers differed from our DFT code's by a mean 0.004 eV (0.6% of their mean size), and by at most 0.03."], "outcome": "The top is a saddle that was converged on DFT's forces, with a negative curvature along its mode. DFT relaxations from its two sides gave the structures before and after it. Those could stop at 0.05 eV/Å, so either may be a shelf and no true minimum. It's the highest point of a path of several stages, not all of which DFT followed. The reactants are still whole on both sides of this saddle, so it only changes how they're bound. ", "top_above_the_reactants_eV": {"rev-vdW-DF2": 1.56, "r²SCAN+rVV10": 1.7, "optB88-vdW": 1.47, "RPBE": 1.88, "range": "0.41 eV, 25% of their mean size (0.23 eV without RPBE)"}, "reaction_energy_eV": {"rev-vdW-DF2": -0.03, "r²SCAN+rVV10": 0.0, "optB88-vdW": 0.02, "RPBE": 0.51, "range": "0.54 eV, 386% of their mean size (0.05 eV without RPBE)", "signs": "too near zero to tell"}, "rates": {"about": "By transition-state theory, at kT/h over the highest in free energy of the top and the two sides, with no tunnelling, diffusion or count of equivalent paths. Where two fragments meet, a constant is per site, and is to be multiplied by both coverages. The adsorbate's atoms vibrate harmonically on a rigid slab, with imaginary modes and those under 50 cm⁻¹ raised to that, which understates the entropy of what is loosely bound.", "°C": [200, 300, 400], "forward": {"rev-vdW-DF2_zero_point_change_to_the_top_eV": -0.12, "rev-vdW-DF2_prefactor_over_the_top_at_300_°C_per_s": "5.1e+12", "log10_rate_constant_per_s": {"rev-vdW-DF2": [-2.6, 0.1, 2.0], "r²SCAN+rVV10": [-4.1, -1.2, 1.0], "optB88-vdW": [-1.7, 0.8, 2.6], "RPBE": [-6.1, -2.8, -0.4], "range": [4.4, 3.6, 3.0], "range_without_RPBE": [2.4, 2.0, 1.6]}}, "backward": {"rev-vdW-DF2_zero_point_change_to_the_top_eV": -0.07, "rev-vdW-DF2_prefactor_over_the_top_at_300_°C_per_s": "1.4e+13", "log10_rate_constant_per_s": {"rev-vdW-DF2": [-3.1, -0.2, 1.8], "r²SCAN+rVV10": [-4.2, -1.2, 1.0], "optB88-vdW": [-1.7, 0.9, 2.8], "RPBE": [-0.8, 1.7, 3.5], "range": [3.4, 2.9, 2.5], "range_without_RPBE": [2.5, 2.1, 1.8]}}}, "in_rev-vdW-DF2": {"apart": {"Ir(EtCp)*": "Ir to 4 Ir", "Ir*": "Ir to 4 Ir", "(EtCp)*": "C to 1 Ir (×5)"}, "along_the_path": {"before": {"eV_against_the_top_on_the_structures_mesh": -1.53, "parting_Ir1–C16_Å": 2.2, "bonded": "Ir to 4 Ir"}, "top": {"eV_against_the_top_on_the_structures_mesh": 0.0, "parting_Ir1–C16_Å": 2.15, "bonded": "Ir to 4 Ir"}, "after": {"eV_against_the_top_on_the_structures_mesh": -1.08, "parting_Ir1–C16_Å": 2.04, "bonded": "Ir to 4 Ir; C to 1 Ir (×4)"}}, "at_the_top": {"bonds_to_the_slab_Å": {"Ir1–Ir(s)": [2.5, 2.54, 2.6, 2.65]}, "own_bonds_Å": {"C2–C6": 1.53, "C6–H8": 1.15, "C6–C9": 1.48, "C9–C10": 1.43, "C10–C12": 1.42, "Ir1–C14": 2.32, "C12–C14": 1.43, "Ir1–C16": 2.15, "C9–C16": 1.46, "C14–C16": 1.46}, "bader_charge_e": 0.09, "bader_charges_e": {"Ir1": 0.09, "C2": 0.03, "C6": 0.03, "C9": -0.01, "C10": -0.08, "C12": -0.02, "C14": -0.11, "C16": -0.14}, "work_function_eV": {"clean": 5.81, "with_it": 4.71}, "d_band_centre_of_the_bonded_atoms_when_clean_eV": -2.02, "largest_move_of_a_slab_atom_Å": 0.08, "wavenumbers_cm-1": "68i 39 54 80 87 102 141 147 155 193 238 287 350 419 560 573 630 690 731 740 764 788 836 867 961 984 1013 1019 1032 1040 1154 1178 1212 1250 1303 1325 1339 1356 1376 1403 1430 1435 2330 2887 2958 2979 3022 3048 3058 3090 3112", "structure_Å": "Ir1 0.00 0.00 1.72; C2 -3.02 -3.96 3.51; H3 -3.79 -3.82 2.73; H4 -2.80 -5.04 3.55; H5 -3.45 -3.65 4.47; C6 -1.76 -3.17 3.18; H7 -0.93 -3.42 3.85; H8 -1.40 -3.53 2.16; C9 -1.94 -1.70 3.12; C10 -3.13 -0.99 2.77; H11 -4.11 -1.45 2.62; C12 -2.89 0.39 2.92; H13 -3.63 1.18 2.80; C14 -1.54 0.59 3.34; H15 -1.16 1.52 3.76; C16 -0.93 -0.72 3.51; H17 -0.15 -0.96 4.24; Ir(s) -1.21 -1.35 0.00; Ir(s) -1.23 1.46 0.04; Ir(s) 1.53 -1.32 0.07; Ir(s) 1.52 1.41 0.08"}}, "run_times": ["a search for a fragment's poses with the learned potential PET-MAD (97 atoms): 879 s on 16 vCPUs (AMD EPYC).", "a search for a step's saddles with the learned potential PET-MAD (97 atoms): 4,694 s on 16 vCPUs (AMD EPYC).", "rev-vdW-DF2 search for a saddle and its ends in our DFT code, with the learned potential PET-MAD choosing the steps (97 atoms): 24,383 s on 16 vCPUs (Intel Xeon).", "rev-vdW-DF2 relaxation of a slab in our DFT code (80 atoms): 58 s on 16 vCPUs (Intel Xeon).", "rev-vdW-DF2 single point on a slab in our DFT code, with a search for lower electronic states, 3 runs (80 to 97 atoms): 70 to 650 s each on 16 vCPUs (AMD EPYC, Intel Xeon).", "r²SCAN+rVV10 single point on a slab in our DFT code, with a search for lower electronic states, 2 runs (80 to 97 atoms): 246 to 261 s each on 16 vCPUs (AMD EPYC).", "optB88-vdW single point on a slab in our DFT code, with a search for lower electronic states, 2 runs (80 to 97 atoms): 65 to 199 s each on 16 vCPUs (AMD EPYC, Intel Xeon).", "RPBE single point on a slab in our DFT code, with a search for lower electronic states, 2 runs (80 to 97 atoms): 49 to 190 s each on 16 vCPUs (AMD EPYC, Intel Xeon).", "searches for saddles and their ends with a learned potential, and not DFT (97 atoms): 14 s on one shared H100.", "rev-vdW-DF2 force constants of an adsorbate by finite differences in our DFT code, 3 runs (97 atoms): 811 to 2,928 s each on 16 vCPUs (AMD EPYC, Intel Xeon)."]}